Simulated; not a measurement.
{"step": "Ni(CH3CH(CH3)NCHCHNC(CH3)CH3)(iPr-dad)* → Ni(iPr-dad)* + CH3CH(CH3)NCHCHNC(CH3)CH3*", "abbreviations": {"iPr-dad": "1,4-diisopropyl-1,4-diazabutadiene, C8H16N2"}, "face": "Ni(111)", "about": "Part of a network of reactions for the thermal atomic layer deposition of Ni on itself. The slab was cut from the crystal at rev-vdW-DF2's lattice (a = 3.497 Å), and is 6.1 Å thick, with its lowest 50% of atoms held. It's a magnet in rev-vdW-DF2, with up to 0.7 μB on an atom, and the learned potentials that proposed its structures take no spin. In rev-vdW-DF2's tests of this slab with Cl, CO and an adatom, a finer k-mesh than the energies' moved an energy of adsorption by up to 0.01 eV (0.8%), a wider cell (where the site was the same) by 0.007 eV (0.4%), and more held layers by 0.01 eV (0.6%), where the percentages are of those energies' mean size. r²SCAN+rVV10 makes the clean slab a stronger magnet than rev-vdW-DF2 does (0.81 μB an atom against 0.65), and can stand apart on it: counted from CH₄ and H₂, it puts a C atom 0.48 eV higher, against at most 0.13 on the pure metals without spin.", "method": "Plane-wave PAW DFT in our DFT code. rev-vdW-DF2 made the structures and vibrations, from starts that learned potentials proposed, and r²SCAN+rVV10, optB88-vdW and RPBE are single points on those structures. optB88-vdW is close kin to rev-vdW-DF2, so their agreement shows little, and RPBE has no dispersion, so it binds large fragments too weakly. A star marks what is adsorbed. Each fragment is alone in its cell on a clean face, where a film that grows is crowded and rough. Energies are electronic, with no zero-point energy unless they say so. The slab is Ni100, with its lowest 50 atoms held, in a cell of 1.32 nm² by 25 Å, with a dipole correction. Its k-mesh is 2×2 shifted for structures and 2×2 shifted for energies, which are extrapolated from a Gaussian smearing of 0.2 eV. Each energy had a search for lower electronic states. rev-vdW-DF2's also tested for a magnet, and the other methods have spin only where it found one. Wavenumbers are with the slab held still, so by the reduced mass the stretch of a bond to one of its atoms is too low, by up to about half where that atom is much the lighter. Reactants and products are each at their lowest found, and apart, from runs that aren't among those timed here. Atoms count as bonded within 1.22 times the sum of their covalent radii plus 0.1 Å, and hollows of different stacking aren't told apart.", "search": "The learned potential PET-MAD began 32 scans, and refined the lowest, which it also tried at 24 other places. Another learned potential climbed from 32 copies of the lowest tops. A second search began from a low pose of Ni(CH3CH(CH3)NCHCHNC(CH3)CH3)(iPr-dad)* that DFT had relaxed. DFT tried 4 of the lowest paths, and a lower one may exist. Moves between sites and conformers are taken to be faster than the step. One calculator jumped between all these structures, which is the likely cause of any warning on its trajectory's energy.", "known_errors": ["Against 15 barriers of small molecules on Ru, Rh, Ir and NiAl, derived from measurements (three are those of functionals that match molecular beams, one of them RPBE), the mean absolute error was 0.41 eV (46% of the mean size) in rev-vdW-DF2, 0.50 (55%) in r²SCAN+rVV10, 0.35 (39%) in optB88-vdW and 0.16 (18%) in RPBE. On average rev-vdW-DF2 put the 7 from the gas 0.56 eV (77%) too low, the 5 splittings on the surface 0.29 eV (31%) too low and the 3 recombinations 0.28 eV (22%) too high. In rev-vdW-DF2, 29 differences between them of over 0.2 eV (0.87 on average) were 58% off, and 86% had the right sign. So rev-vdW-DF2 missed our pass mark (0.2 eV and 25%, with differences under 50% off and 85% right in sign). RPBE met it. Trends between faces are barely tested. No measured case had a halogen, a precursor or a large ligand, or was on Mo or a silicide.", "In all 26 whole reactions that were checked against tabulated enthalpies (of metal halides, carbonyls and RuO₄), all four methods put the way from the gaseous precursor to the film too far uphill, by a mean 1.6 to 1.9 eV a molecule (47% to 57% of the mean size). Their spread doesn't show this error, and how it's shared among the steps is unknown.", "A random 162 steps were searched again on PET-MAD alone, about three times as hard and from another seed. In rev-vdW-DF2 its top was over 0.1 eV lower (about 14% of a typical barrier) in 24, and that much higher in 11. Only 10 of the lower ones were converged saddles that lead to the products, and those were at most 0.5 eV lower.", "As a test of the program alone, VASP made r²SCAN+rVV10 single points on the same structures for 1099 steps of smaller fragments without spin. Its barriers differed from our DFT code's by a mean 0.004 eV (0.6% of their mean size), and by at most 0.03."], "outcome": "The top is a saddle that was converged on DFT's forces, with a negative curvature along its mode. DFT relaxations from its two sides gave the structures before and after it. Those could stop at 0.05 eV/Å, so either may be a shelf and no true minimum.", "top_above_the_reactants_eV": {"rev-vdW-DF2": 1.17, "r²SCAN+rVV10": 1.28, "optB88-vdW": 1.09, "RPBE": 1.0, "range": "0.28 eV, 25% of their mean size (0.19 eV without RPBE)"}, "reaction_energy_eV": {"rev-vdW-DF2": -0.05, "r²SCAN+rVV10": 0.11, "optB88-vdW": -0.07, "RPBE": -0.7, "range": "0.81 eV, 348% of their mean size (0.18 eV without RPBE)", "signs": "differ"}, "rates": {"about": "By transition-state theory, at kT/h over the highest in free energy of the top and the two sides, with no tunnelling, diffusion or count of equivalent paths. Where two fragments meet, a constant is per site, and is to be multiplied by both coverages. The adsorbate's atoms vibrate harmonically on a rigid slab, with imaginary modes and those under 50 cm⁻¹ raised to that, which understates the entropy of what is loosely bound.", "°C": [200, 300, 400], "forward": {"rev-vdW-DF2_zero_point_change_to_the_top_eV": -0.01, "rev-vdW-DF2_prefactor_over_the_top_at_300_°C_per_s": "8.5e+12", "log10_rate_constant_per_s": {"rev-vdW-DF2": [0.6, 2.8, 4.3], "r²SCAN+rVV10": [-0.6, 1.8, 3.5], "optB88-vdW": [1.4, 3.4, 4.9], "RPBE": [2.4, 4.3, 5.6], "range": [3.0, 2.5, 2.1], "range_without_RPBE": [2.0, 1.6, 1.4]}}, "backward": {"rev-vdW-DF2_zero_point_change_to_the_top_eV": -0.01, "rev-vdW-DF2_prefactor_over_the_top_at_300_°C_per_s": "6.2e+11", "log10_rate_constant_per_s": {"rev-vdW-DF2": [-1.0, 1.2, 2.8], "r²SCAN+rVV10": [-0.6, 1.6, 3.1], "optB88-vdW": [-0.5, 1.7, 3.2], "RPBE": [-6.1, -3.0, -0.8], "range": [5.6, 4.7, 4.0], "range_without_RPBE": [0.5, 0.5, 0.4]}}}, "in_rev-vdW-DF2": {"apart": {"Ni(CH3CH(CH3)NCHCHNC(CH3)CH3)(iPr-dad)*": "Ni to 3 Ni; N to 1 Ni (×3); C to 2 Ni; C to 1 Ni (×3); N to 2 Ni", "Ni(iPr-dad)*": "Ni to 4 Ni; N to 1 Ni; C to 1 Ni", "CH3CH(CH3)NCHCHNC(CH3)CH3*": "N to 1 Ni; C to 1 Ni (×2); N to 2 Ni"}, "along_the_path": {"before": {"eV_against_the_top_on_the_structures_mesh": -1.17, "parting_Ni1–N42_Å": 1.89, "bonded": "Ni to 3 Ni; N to 1 Ni (×3); C to 2 Ni; C to 1 Ni (×3); N to 2 Ni"}, "top": {"eV_against_the_top_on_the_structures_mesh": 0.0, "parting_Ni1–N42_Å": 2.72, "bonded": "Ni to 3 Ni; C to 1 Ni (×3); N to 2 Ni (×2); N to 1 Ni"}, "after": {"eV_against_the_top_on_the_structures_mesh": -0.46, "parting_Ni1–N42_Å": 4.24, "bonded": "Ni to 3 Ni; C to 1 Ni (×4); N to 2 Ni (×2); N to 1 Ni"}}, "at_the_top": {"bonds_to_the_slab_Å": {"Ni1–Ni(s)": [2.23, 2.4, 2.7], "C15–Ni(s)": [1.95], "N17–Ni(s)": [1.95, 1.97], "N37–Ni(s)": [1.9], "C38–Ni(s)": [2.01], "C40–Ni(s)": [1.98], "N42–Ni(s)": [1.98, 2.13]}, "own_bonds_Å": {"C2–C6": 1.52, "C6–C8": 1.53, "Ni1–N12": 1.87, "C6–N12": 1.48, "N12–C13": 1.33, "C13–C15": 1.45, "C15–N17": 1.44, "N17–C18": 1.5, "C18–C20": 1.53, "C18–C24": 1.53, "C28–C32": 1.5, "C32–C33": 1.48, "C32–N37": 1.3, "N37–C38": 1.43, "C38–C40": 1.44, "C40–N42": 1.42, "N42–C43": 1.51, "C43–C45": 1.51, "C43–C49": 1.53}, "bader_charge_e": -0.86, "bader_charges_e": {"Ni1": 0.35, "C2": 0.01, "C6": 0.33, "C8": 0.03, "N12": -1.07, "C13": 0.44, "C15": 0.23, "N17": -0.98, "C18": 0.32, "C20": 0.02, "C24": 0.01, "C28": 0.01, "C32": 0.62, "C33": -0.01, "N37": -1.14, "C38": 0.2, "C40": 0.25, "N42": -0.98, "C43": 0.32, "C45": -0.0, "C49": 0.01}, "work_function_eV": {"clean": 5.34, "with_it": 3.37}, "d_band_centre_of_the_bonded_atoms_when_clean_eV": -1.46, "moment_of_the_cell_μB": {"clean": 64.57, "with_it": 62.75}, "largest_move_of_a_slab_atom_Å": 0.23, "wavenumbers_cm-1": "28 52 66 69 74 81 84 86 104 107 111 119 129 138 150 154 165 170 175 197 202 208 210 213 219 226 228 245 248 257 268 298 307 322 332 354 372 387 399 404 413 435 456 473 475 484 498 529 538 566 600 656 691 750 764 778 788 824 833 861 866 889 893 898 907 908 913 918 920 926 932 945 956 1024 1029 1048 1069 1087 1098 1104 1105 1109 1124 1130 1141 1152 1161 1205 1244 1244 1267 1278 1282 1295 1309 1311 1324 1328 1329 1330 1340 1343 1346 1350 1354 1358 1360 1387 1388 1401 1404 1413 1414 1416 1420 1422 1425 1428 1430 1435 1438 1441 1447 1455 1577 2839 2857 2863 2874 2880 2905 2910 2914 2923 2923 2927 2929 2933 2937 2963 2969 2971 2973 2975 2980 2983 2986 2990 2995 2999 3001 3006 3008 3013 3038 3047", "structure_Å": "Ni1 0.00 0.00 1.93; C2 1.61 -2.03 3.54; H3 2.02 -1.84 2.53; H4 2.24 -2.79 4.02; H5 1.67 -1.10 4.13; C6 0.18 -2.52 3.43; H7 0.18 -3.45 2.82; C8 -0.40 -2.84 4.82; H9 -0.42 -1.92 5.44; H10 0.23 -3.59 5.33; H11 -1.42 -3.23 4.75; N12 -0.69 -1.53 2.75; C13 -1.84 -2.03 2.30; H14 -2.01 -3.12 2.39; C15 -2.96 -1.21 1.88; H16 -3.01 -0.24 2.39; N17 -4.23 -1.85 1.64; C18 -5.03 -2.20 2.86; H19 -6.08 -2.18 2.53; C20 -4.82 -1.19 3.99; H21 -5.54 -1.39 4.80; H22 -3.81 -1.29 4.42; H23 -4.95 -0.15 3.65; C24 -4.74 -3.62 3.35; H25 -4.92 -4.32 2.52; H26 -5.42 -3.88 4.18; H27 -3.70 -3.73 3.69; C28 4.11 1.97 4.34; H29 3.68 1.39 5.17; H30 5.19 2.07 4.56; H31 3.66 2.96 4.32; C32 3.96 1.21 3.05; C33 4.50 -0.17 3.01; H34 5.52 -0.13 2.60; H35 4.53 -0.64 4.00; H36 3.92 -0.80 2.31; N37 3.48 1.73 1.96; C38 3.07 3.09 1.89; H39 3.77 3.82 2.32; C40 1.69 3.49 1.89; H41 1.51 4.47 2.37; N42 0.54 2.67 1.80; C43 -0.28 2.84 3.06; H44 -0.23 3.92 3.29; C45 -1.74 2.47 2.94; H46 -2.22 2.55 3.93; H47 -2.28 3.13 2.24; H48 -1.85 1.43 2.58; C49 0.39 2.07 4.20; H50 -0.13 2.26 5.15; H51 1.44 2.35 4.31; H52 0.35 0.98 4.00; Ni(s) -0.11 -0.88 -0.12; Ni(s) -1.39 1.26 -0.01; Ni(s) 1.03 1.32 0.22; Ni(s) -2.57 -0.82 0.00; Ni(s) -3.90 -3.00 0.11; Ni(s) -5.06 -0.87 0.16; Ni(s) 3.58 1.27 0.12; Ni(s) 2.41 3.54 0.05; Ni(s) -0.15 3.45 0.12"}}, "doubts": ["Some of these results are doubtful; see the notes after them."], "notes_on_the_results": {"doubts": ["Ni(CH3CH(CH3)NCHCHNC(CH3)CH3)(iPr-dad)* changes the cell's moment by -2.1 μB in rev-vdW-DF2, but by +0.2 in r²SCAN+rVV10, so their magnetic states may differ.", "On a rigid slab the saddle has no imaginary mode, so its lowest one is left out of the rates.", "The top changes the cell's moment by -1.8 μB in rev-vdW-DF2, but by +0.4 in r²SCAN+rVV10, so their magnetic states may differ."]}, "run_times": ["a search for a fragment's poses with the learned potential PET-MAD (152 atoms): 2,027 s on 16 vCPUs (AMD EPYC).", "a search for a step's saddles with the learned potential PET-MAD, 2 runs (152 atoms): 1,203 to 4,746 s each on 16 vCPUs (AMD EPYC, Intel Xeon).", "rev-vdW-DF2 search for a saddle and its ends in our DFT code, with the learned potential PET-MAD choosing the steps, 3 runs (152 atoms): 495 to 3,812 s each on 16 vCPUs (AMD EPYC).", "rev-vdW-DF2 relaxation of a slab in our DFT code (100 atoms): 535 s on 16 vCPUs (Intel Xeon).", "rev-vdW-DF2 single point on a slab in our DFT code, with a search for lower electronic states, 3 runs (100 to 152 atoms): 339 to 577 s each on 16 vCPUs (AMD EPYC, Intel Xeon).", "r²SCAN+rVV10 single point on a slab in our DFT code, with a search for lower electronic states, 2 runs (100 to 152 atoms): 732 to 843 s each on 16 vCPUs (AMD EPYC, Intel Xeon).", "optB88-vdW single point on a slab in our DFT code, with a search for lower electronic states, 2 runs (100 to 152 atoms): 300 to 526 s each on 16 vCPUs (AMD EPYC, Intel Xeon).", "RPBE single point on a slab in our DFT code, with a search for lower electronic states, 2 runs (100 to 152 atoms): 215 to 389 s each on 16 vCPUs (AMD EPYC, Intel Xeon).", "searches for saddles and their ends with a learned potential, and not DFT (152 atoms): 30 s on one shared H100.", "rev-vdW-DF2 force constants of an adsorbate by finite differences in our DFT code, 9 runs (152 atoms): 1,370 to 4,433 s each on 16 vCPUs (AMD EPYC, Intel Xeon)."]}